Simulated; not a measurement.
{"material": "Zn0.67Mg0.33O with In on 8.33% of the cation sites and compensating vacancies on 4.17% of the cation sites, stress-free", "wanted": "its permittivity, stiffness and piezoelectric constants", "series": ["Zn0.67Mg0.33O with 4 X on cation sites and 2 cation vacancies, in a cell of 48 formula units, stress-free: the element X changes", "Zn0.67Mg0.33O with 2n In on cation sites and n cation vacancies, in a cell of 48 formula units, stress-free: the number n changes"], "method": "Plane-wave PAW DFT in our DFT code, at 0 K, in a neutral periodic cell of 48 formula units, Zn26Mg16In4O48, with a smooth cutoff centred at 570 eV (510 in HSE06). Structures were searched with the learned potential PET-MAD, and relaxed on the forces of r²SCAN+rVV10. The cations are in one fixed quasi-random arrangement. Vacancies and guest anions are on the lowest sites that a search of the stress-free phase found. The cell's a and c are relaxed, and it keeps its hexagonal shape. Values in r²SCAN, PBEsol, LDA and HSE06 are each relaxed again in that functional, on its own lattice. Gaps are between the last filled and the first empty level on four k-points that include Γ, after a search for lower electronic states. Optical permittivities and Born charges are by perturbation theory, on k-points that our DFT code refines. The ions' harmonic response, the stiffness and the Berry phases are by finite differences on a shifted 2×2×2 k-mesh, and in HSE06 on those four points.", "definitions": "Permittivities are relative and at fixed strain, stiffnesses are at fixed field, and piezoelectric constants are the proper ones. All are those of one domain, with no part from moving walls, hopping defects or a change of phase. Axis 3 is c, from a cation to the anion that it bonds along c, and the tensors are averaged about it. d33f = e33/C33 and e31f = e31 − e33·C13/C33 are a clamped film's, kt² = e33²/(e33² + ε₀·ε33·C33), and the sound speed is the longitudinal one at open circuit. The effective polar frequency is that at which one vibration with all the Born charges' strength would give the ions' part of the permittivity. The shifts are means along axis 3, for a field or a strain along it, and linearity is tested only there. Coordinations are Hoppe's effective ones.", "known_errors": ["Mean errors of r²SCAN+rVV10 against measurements at room temperature, with marks that were set beforehand: undoped wurtzites' stiffness, 5% on 15 values (mark 10%); undoped wurtzites' piezoelectric constants, 17% on 6 values (mark 20%); undoped wurtzites' static permittivity, 8% on 5 values (mark 15%); d33 in wurtzite alloys other than AlScN, 57% on 4 values (mark 30%), which misses; their gain in d33, 37% on 6 changes with doping (mark 50%); wurtzites' optical permittivity, 12% on 11 values (mark 10%) and 37% on 5 changes with doping (mark 50%), which misses.", "For ZnO and its alloys alone, the sizes were off by these amounts: static permittivity +12 to +18% (2 values); constants e +9 to +43% (3 values); constants d +71 to +122% (2 values); stiffness −19 to +14% (5 values); optical permittivity +13 to +20% (7 values).", "Most alloys' measured values are films' or resonators', and laboratories differ by up to about half, so that error may not all be the method's. Strained films, GaN's piezoelectric constants and hosts other than AlN, GaN and ZnO weren't checked against measurements.", "Against denser k-meshes, in three alloys, the semilocal permittivities, stiffnesses and e33 moved by 0.2% at most, and the shears' e by under 2%.", "In 8 polar cells VASP, along our DFT code's patterns of shifts, differed on average by 12.6% in the ions' part of ε33, 1.2% in e33 and 0.3% in C33.", "In 12 nitride alloys, the standard deviation between two or three quasi-random arrangements was 0 to 8% in e33, 1 to 12% in d33f and 0 to 5% in ε33."], "phases": {"wurtzite": {"static_permittivity_33": {"r²SCAN+rVV10": 11.9, "r²SCAN": 11.4, "PBEsol": 12.04, "LDA": 11.67, "HSE06": 11.11}, "static_permittivity_11": {"r²SCAN+rVV10": 7.36, "r²SCAN": 7.44, "PBEsol": 8.13, "LDA": 7.75, "HSE06": 7.12}, "optical_permittivity_33": {"r²SCAN+rVV10": 3.78, "r²SCAN": 3.74, "PBEsol": 4.26, "LDA": 4.17, "HSE06": 3.41}, "optical_permittivity_11": {"r²SCAN+rVV10": 3.69, "r²SCAN": 3.66, "PBEsol": 4.15, "LDA": 4.06, "HSE06": 3.34}, "e33_C_per_m2": {"r²SCAN+rVV10": 2.57, "r²SCAN": 2.37, "PBEsol": 2.32, "LDA": 2.49, "HSE06": 2.29}, "e31_C_per_m2": {"r²SCAN+rVV10": -0.55, "r²SCAN": -0.49, "PBEsol": -0.48, "LDA": -0.52, "HSE06": -0.45}, "e15_C_per_m2": {"r²SCAN+rVV10": -0.35, "r²SCAN": -0.35, "PBEsol": -0.36, "LDA": -0.38, "HSE06": -0.33}, "d33_pm_per_V": {"r²SCAN+rVV10": 87.0, "r²SCAN": 58.3, "PBEsol": 56.1, "LDA": 66.8, "HSE06": 46.5}, "d31_pm_per_V": {"r²SCAN+rVV10": -29.5, "r²SCAN": -19.6, "PBEsol": -19.1, "LDA": -22.8, "HSE06": -15.2}, "d15_pm_per_V": {"r²SCAN+rVV10": -7.5, "r²SCAN": -7.5, "PBEsol": -8.5, "LDA": -8.4, "HSE06": -6.9}, "d33f_pm_per_V": {"r²SCAN+rVV10": 26.24, "r²SCAN": 22.67, "PBEsol": 22.52, "LDA": 23.34, "HSE06": 21.12}, "e31f_C_per_m2": {"r²SCAN+rVV10": -3.19, "r²SCAN": -2.65, "PBEsol": -2.52, "LDA": -2.89, "HSE06": -2.35}, "thickness_coupling_kt2_percent": {"r²SCAN+rVV10": 39.0, "r²SCAN": 34.7, "PBEsol": 32.9, "LDA": 36.0, "HSE06": 32.9}, "C33_GPa": {"r²SCAN+rVV10": 98, "r²SCAN": 104, "PBEsol": 103, "LDA": 107, "HSE06": 108}, "C11_GPa": {"r²SCAN+rVV10": 191, "r²SCAN": 190, "PBEsol": 180, "LDA": 195, "HSE06": 193}, "C12_GPa": {"r²SCAN+rVV10": 124, "r²SCAN": 118, "PBEsol": 112, "LDA": 125, "HSE06": 112}, "C13_GPa": {"r²SCAN+rVV10": 101, "r²SCAN": 95, "PBEsol": 91, "LDA": 101, "HSE06": 90}, "C44_GPa": {"r²SCAN+rVV10": 47, "r²SCAN": 46, "PBEsol": 42, "LDA": 45, "HSE06": 48}, "sound_speed_along_c_km_per_s": {"r²SCAN+rVV10": 5.75, "r²SCAN": 5.78, "PBEsol": 5.66, "LDA": 5.78, "HSE06": 5.83}, "gap_eV": {"r²SCAN+rVV10": 1.68, "r²SCAN": 1.67, "PBEsol": 1.12, "LDA": 1.24, "HSE06": 2.78}, "lattice_constants_A": {"r²SCAN+rVV10": [3.329, 4.929], "r²SCAN": [3.329, 4.987], "PBEsol": [3.327, 5.0], "LDA": [3.292, 4.914], "HSE06": [3.329, 5.034]}, "what_explains_them_in_r²SCAN+rVV10": {"c_over_a": 1.481, "mean_u": 0.4153, "least_and_most_buckling_of_a_column_A": [0.01, 0.49], "volume_per_cation_site_A3": 23.66, "density_g_per_cm3": 4.848, "by_element": {"Zn": {"coordination": 3.9, "bond_A": 1.97, "bader_charge_e": 1.28, "born_charge_11_33_e": [2.04, 2.06], "shift_against_O_pm_per_MV_per_cm": 0.47, "shift_against_O_pm_per_percent_of_strain": 1.9}, "Mg": {"coordination": 4.1, "bond_A": 1.976, "bader_charge_e": 1.74, "born_charge_11_33_e": [1.87, 2.03], "shift_against_O_pm_per_MV_per_cm": 0.51, "shift_against_O_pm_per_percent_of_strain": 2.28}, "In": {"coordination": 4.3, "bond_A": 2.091, "bader_charge_e": 1.86, "born_charge_11_33_e": [2.86, 3.18], "shift_against_O_pm_per_MV_per_cm": 0.76, "shift_against_O_pm_per_percent_of_strain": 1.81}, "O": {"coordination": 3.8, "bond_A": 1.981, "bader_charge_e": -1.43, "born_charge_11_33_e": [-1.97, -2.06]}}, "largest_shear_stress_that_the_held_shape_leaves_GPa": 0.2, "vacancies'_and_guest_anions'_sites": [{"what": "cation vacancy", "bonded_sites": ["O", "O", "O", "O"], "nearest_dopant_A": 3.1, "nearest_vacancy_A": 5.7}, {"what": "cation vacancy", "bonded_sites": ["O", "O", "O", "O"], "nearest_dopant_A": 3.1, "nearest_vacancy_A": 5.7}], "effective_polar_frequency_11_33_per_cm": [435, 307], "ions'_part_of_the_permittivity_33": {"linear": 8.13, "between fields of ±1 MV/cm": 8.17}, "with_the_ions_clamped": {"e33_C_per_m2": -0.29, "C33_GPa": 250}, "ions'_part_of_e33_C_per_m2": {"linear": 2.86, "between strains of ±0.5%": 2.87}}}}, "changes": {"from": "ZnO with Mg on 33.3% of the cation sites, stress-free", "the wurtzite phase's static permittivity along c": {"r²SCAN+rVV10": 3.68, "r²SCAN": 3.08, "PBEsol": 3.02, "LDA": 3.18, "HSE06": 3.05, "methods_agree_on_the_sign": "yes"}, "the wurtzite phase's e33, in C/m²": {"r²SCAN+rVV10": 1.12, "r²SCAN": 0.98, "PBEsol": 0.94, "LDA": 1.04, "HSE06": 0.98, "methods_agree_on_the_sign": "yes"}, "the wurtzite phase's d33 with its plane clamped, in pm/V": {"r²SCAN+rVV10": 18.89, "r²SCAN": 15.63, "PBEsol": 15.26, "LDA": 16.32, "HSE06": 14.47, "methods_agree_on_the_sign": "yes"}, "the wurtzite phase's thickness coupling kt², in %": {"r²SCAN+rVV10": 26.2, "r²SCAN": 23.0, "PBEsol": 21.7, "LDA": 24.1, "HSE06": 22.0, "methods_agree_on_the_sign": "yes"}, "the wurtzite phase's C33, in GPa": {"r²SCAN+rVV10": -99, "r²SCAN": -93, "PBEsol": -87, "LDA": -99, "HSE06": -90, "methods_agree_on_the_sign": "yes"}}, "r²SCAN+rVV10_structure_of_the_wurtzite_phase": {"cell_A": [[9.988, 0.0, 0.0], [0.0, 11.534, 0.0], [0.0, 0.0, 9.859]], "fractional_positions": {"Zn": "0.0015 0.9987 0.0028; 0.1717 0.2503 0.0037; 0.0000 0.1640 0.2456; 0.0013 0.9943 0.5016; 0.1665 0.2369 0.4926; 0.0002 0.1591 0.7588; 0.1661 0.9196 0.2574; 0.0018 0.6782 0.7604; 0.1698 0.9189 0.7538; 0.3382 0.1699 0.2533; 0.5011 0.2499 0.4956; 0.3307 0.4948 0.0265; 0.4961 0.7561 0.0043; 0.5027 0.9207 0.2521; 0.4986 0.7514 0.5045; 0.4983 0.9186 0.7554; 0.8318 0.2463 0.0064; 0.6606 0.1680 0.2487; 0.6645 0.9969 0.5048; 0.8309 0.2338 0.4927; 0.6615 0.1658 0.7532; 0.8321 0.9214 0.2572; 0.6589 0.5045 0.4824; 0.8348 0.7495 0.5095; 0.6639 0.6755 0.7530; 0.8335 0.9222 0.7525", "Mg": "0.1614 0.4107 0.2723; 0.0041 0.4934 0.9792; 0.1692 0.7527 0.9987; 0.1678 0.7502 0.5098; 0.3316 0.0025 0.0079; 0.4944 0.2508 0.9987; 0.3357 0.9963 0.4988; 0.3344 0.1614 0.7489; 0.4971 0.4185 0.7208; 0.3357 0.6739 0.2501; 0.3418 0.5029 0.4714; 0.3379 0.6685 0.7599; 0.6671 0.0035 0.0010; 0.8389 0.4123 0.2760; 0.8333 0.7569 0.9978; 0.6668 0.6760 0.2553", "In": "0.1720 0.4172 0.7106; 0.9994 0.6586 0.2470; 0.8338 0.4166 0.7067; 0.6605 0.4948 0.0098", "O": "0.9999 0.9978 0.2040; 0.1663 0.2488 0.2067; 0.9993 0.1586 0.4483; 0.1789 0.4046 0.4761; 0.0020 0.9967 0.7036; 0.1642 0.2373 0.6996; 0.0010 0.1670 0.9587; 0.1762 0.4121 0.9391; 0.9998 0.4850 0.1920; 0.1698 0.7558 0.1990; 0.0006 0.6817 0.4532; 0.1687 0.9151 0.4579; 0.0015 0.5106 0.7490; 0.1705 0.7506 0.7126; 0.9996 0.6685 0.9704; 0.1684 0.9183 0.9547; 0.3320 0.9992 0.2078; 0.4991 0.2384 0.1932; 0.3371 0.1610 0.4568; 0.5029 0.4147 0.4998; 0.3342 0.9976 0.6994; 0.4977 0.2469 0.7084; 0.3312 0.1636 0.9477; 0.4894 0.4170 0.9392; 0.3086 0.5103 0.2229; 0.5018 0.7541 0.2042; 0.3335 0.6740 0.4504; 0.5014 0.9154 0.4535; 0.3388 0.5146 0.6870; 0.4988 0.7540 0.7070; 0.3345 0.6647 0.9605; 0.4986 0.9211 0.9567; 0.6691 0.9996 0.2001; 0.8333 0.2507 0.2090; 0.6623 0.1597 0.4517; 0.8210 0.4057 0.4795; 0.6653 0.9994 0.7075; 0.8351 0.2362 0.6987; 0.6656 0.1689 0.9533; 0.8313 0.4088 0.9378; 0.6977 0.5145 0.2131; 0.8304 0.7573 0.1982; 0.6673 0.6714 0.4551; 0.8314 0.9163 0.4583; 0.6619 0.5119 0.7114; 0.8341 0.7536 0.7139; 0.6656 0.6723 0.9580; 0.8332 0.9214 0.9531"}}, "run_times": ["one phase's search with PET-MAD, and its r²SCAN+rVV10 relaxations in our DFT code, 2 runs (94 atoms): 633 to 1,125 s each on 8 vCPUs (AMD EPYC, Intel Xeon).", "r²SCAN+rVV10 relaxations and responses to fields and strains, for 1 phase, in our DFT code (94 atoms): 3,520 s on 16 vCPUs (AMD EPYC).", "the phases relaxed again in r²SCAN, in our DFT code, with steps from PET-MAD (94 atoms): 74 s on 8 vCPUs (AMD EPYC).", "r²SCAN relaxations and responses to fields and strains, for 1 phase, in our DFT code (94 atoms): 2,642 s on 16 vCPUs (AMD EPYC).", "the phases relaxed again in PBEsol, in our DFT code, with steps from PET-MAD (94 atoms): 92 s on 8 vCPUs (Intel Xeon).", "PBEsol relaxations and responses to fields and strains, for 1 phase, in our DFT code (94 atoms): 4,931 s on 16 vCPUs (Intel Xeon).", "the phases relaxed again in LDA, in our DFT code, with steps from PET-MAD (94 atoms): 56 s on 8 vCPUs (Intel Xeon).", "LDA relaxations and responses to fields and strains, for 1 phase, in our DFT code (94 atoms): 2,350 s on 16 vCPUs (AMD EPYC).", "HSE06 relaxations and responses to fields and strains, for 1 phase, in our DFT code (94 atoms): 13,647 s on 16 vCPUs (Intel Xeon)."]}